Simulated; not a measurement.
{"formula": "C18H12CoN2S2", "space_group": "P2_1/c", "property": "band gap and magnetic moments under pressure", "method": {"name": "r²SCAN+rVV10, from cells of slightly less and more volume with the shape and atoms relaxed, at 0 K", "program": "dft", "known_error": "In our tests of r²SCAN on nine mostly stiff crystals without moments, the gap's dE/d ln V was on average 1.0 eV from the measured one and its dE/dP 7 meV per GPa, though a soft crystal's error per GPa can be many times that, and those tests say nothing of a magnet's slopes."}, "notes": ["Its molecules, chains or layers are only weakly bound to one another, so the modulus, and any slope per GPa, is rough.", "The remaining notes are on the crystal's structure and ground state.", "Without a U, the gap in r²SCAN+rVV10 of a compound with moments on an open d shell can be several times too narrow.", "r²SCAN+rVV10 can choose the wrong magnetic order, or give one to a crystal that really has none."], "caution": "The crystal's structure or ground state is in some doubt; see the notes after the results.", "structure": {"cell": {"a": 3.639, "b": 14.725, "c": 12.741, "beta": 92.43}, "sites": [["N", "4e", 0.0698, 0.1159, 0.0917], ["H", "4e", 0.0153, 0.1871, 0.7931], ["H", "4e", 0.1998, 0.6995, 0.514], ["H", "4e", 0.2253, 0.6685, 0.8919], ["H", "4e", 0.3257, 0.2132, 0.4279], ["H", "4e", 0.2945, 0.0505, 0.6629], ["H", "4e", 0.364, 0.5671, 0.0274], ["Co", "2a", 0, 0, 0], ["C", "4e", 0.0343, 0.2418, 0.7365], ["C", "4e", 0.081, 0.6951, 0.4346], ["C", "4e", 0.0975, 0.7313, 0.8654], ["C", "4e", 0.2019, 0.1755, 0.2671], ["C", "4e", 0.2255, 0.1058, 0.1903], ["C", "4e", 0.3487, 0.16, 0.3698], ["C", "4e", 0.4161, 0.0234, 0.2156], ["C", "4e", 0.4437, 0.5115, 0.1825], ["C", "4e", 0.4812, 0.579, 0.1058], ["S", "4e", 0.4816, 0.5559, 0.6162]], "relaxed_in": "r²SCAN+rVV10", "starting_structure": "a measured one from the Crystallography Open Database"}, "values": {"gap_slope_with_pressure_meV_per_GPa": -77.2, "gap_slope_with_log_volume_eV": 1.27, "least_direct_gap_slope_with_log_volume_eV": 1.17, "log_moment_slope_with_log_volume": 0.06, "hydrostatic_bulk_modulus_GPa": 16.4}, "ground_state": {"method": "r²SCAN+rVV10", "program": "dft", "energy_above_hull_meV_per_atom": 190, "band_gap_eV": 1.04, "magnetic_order": "antiferromagnetic"}, "notes_on_the_results": {"notes": ["With 2% less and more volume (steps of 0.02 in ln V), and the shape and atoms relaxed, in the same magnetic order, the pressure changes by +0.36 and −0.30 GPa, which is a bulk modulus of 16.4 GPa. Each 1% of volume changes a by 0.28%, b by 0.24% and c by 0.47%, and the angles too.", "The r²SCAN+rVV10 gap changes by −27 meV when squeezed and by +24 meV when stretched, so dE/d ln V is 1.27 eV and dE/dP is −77.2 meV per GPa.", "The least direct gap changes by −24 meV when squeezed and by +22 meV when stretched, so its dE/d ln V is 1.17 eV and its dE/dP is −70.9 meV per GPa.", "The integral of the spin density's size, which is 0.09 μB per atom, changes by −0.13% when squeezed and by +0.10% when stretched, so d ln m/d ln V is 0.06.", "The remaining notes are on the crystal's structure and ground state.", "Started from a learned potential's guess instead, DFT relaxes the crystal into another form, with space group P2_1/c and 9.58 Å³ per atom, which is 7 meV per atom lower, and which the energy above the hull doesn't count."]}, "run_times": {"this_property": ["r²SCAN+rVV10 relaxation in a fixed cell, 9 runs (140 atoms, 36 k-points, spin-polarised): from 1.7 min (1 step) to 5.1 min (7 steps) on 16 vCPUs (Intel Xeon), summing to 28 min.", "r²SCAN+rVV10 single point with band energies, 3 runs (140 atoms, 36 k-points, bands at 19 k-points, spin-polarised): 65 to 70 s each on 16 vCPUs (AMD EPYC), summing to 3.4 min.", "Together these used 8.4 vCPU-hours."]}}